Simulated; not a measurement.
{"formula": "ZnS", "space_group": "P3m1", "property": "Bader charges", "method": {"name": "r²SCAN, with Bader's analysis of the density", "program": "our DFT code", "known_error": "In our tests on over 100 crystals, our DFT code's and VASP's mean charges of an element differed by 0.01 e in the median, and by about 0.3 e at most, in perchlorates, where our DFT code's match a calculation with all the electrons."}, "notes": ["A Bader charge is not an oxidation state: in a salt it's usually smaller, and in an alloy it also counts how the atoms share the space.", "Our own script averages the atoms' charges, and gives any maximum of the density on a bond between two like atoms of a non-metal or metalloid to those atoms.", "The remaining notes are on the crystal's structure and ground state.", "The gap in r²SCAN is typically 20 to 30% too narrow, by our tests."], "values": {"mean_charges_e": {"Zn": 0.97, "S": -0.97}, "mean_basin_volumes_Å3": {"Zn": 13.1, "S": 26.0}}, "structure": {"cell": {"a": 3.81, "c": 62.266}, "sites": [["Zn", "1a", 0, 0, 0], ["Zn", "1a", 0, 0, 0.1001], ["Zn", "1a", 0, 0, 0.2501], ["Zn", "1a", 0, 0, 0.4001], ["Zn", "1a", 0, 0, 0.55], ["Zn", "1a", 0, 0, 0.6501], ["Zn", "1a", 0, 0, 0.8], ["Zn", "1b", "1/3", "2/3", 0.05], ["Zn", "1b", "1/3", "2/3", 0.2], ["Zn", "1b", "1/3", "2/3", 0.3001], ["Zn", "1b", "1/3", "2/3", 0.45], ["Zn", "1b", "1/3", "2/3", 0.6], ["Zn", "1b", "1/3", "2/3", 0.75], ["Zn", "1b", "1/3", "2/3", 0.9], ["Zn", "1c", "2/3", "1/3", 0.1501], ["Zn", "1c", "2/3", "1/3", 0.3501], ["Zn", "1c", "2/3", "1/3", 0.5], ["Zn", "1c", "2/3", "1/3", 0.7], ["Zn", "1c", "2/3", "1/3", 0.8499], ["Zn", "1c", "2/3", "1/3", 0.95], ["S", "1a", 0, 0, 0.0375], ["S", "1a", 0, 0, 0.1376], ["S", "1a", 0, 0, 0.2876], ["S", "1a", 0, 0, 0.4375], ["S", "1a", 0, 0, 0.5874], ["S", "1a", 0, 0, 0.6875], ["S", "1a", 0, 0, 0.8375], ["S", "1b", "1/3", "2/3", 0.0876], ["S", "1b", "1/3", "2/3", 0.2375], ["S", "1b", "1/3", "2/3", 0.3376], ["S", "1b", "1/3", "2/3", 0.4875], ["S", "1b", "1/3", "2/3", 0.6376], ["S", "1b", "1/3", "2/3", 0.7875], ["S", "1b", "1/3", "2/3", 0.9375], ["S", "1c", "2/3", "1/3", 0.1875], ["S", "1c", "2/3", "1/3", 0.3876], ["S", "1c", "2/3", "1/3", 0.5375], ["S", "1c", "2/3", "1/3", 0.7375], ["S", "1c", "2/3", "1/3", 0.8874], ["S", "1c", "2/3", "1/3", 0.9875]], "relaxed_in": "r²SCAN", "starting_structure": "a calculated one from the Materials Project"}, "ground_state": {"method": "r²SCAN", "program": "our DFT code", "energy_above_hull_meV_per_atom": 0, "magnetic_order": "none"}, "run_times": {"this_property": ["Our DFT code, r²SCAN single point with Bader charges (40 atoms, 100 k-points): 41 s on 16 vCPUs (AMD EPYC)."]}}